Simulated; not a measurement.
{"formula": "Li2VPN4", "space_group": "I-4", "property": "electric field gradients and quadrupole couplings", "method": {"name": "r²SCAN", "program": "dft", "known_error": "In our tests on 74 crystals, 83 quadrupole couplings of various elements lay typically 10% from the measured ones, and within 25% four times in five, though small ones can be far off."}, "notes": ["The gradients are for atoms at rest. Vzz is the tensor's principal value of largest size. A coupling is the size of eQVzz/h, for the isotope's tabulated quadrupole moment Q (Stone, IAEA, INDC(NDS)-0833, 2021). A site's number counts its element's sites in the structure's order.", "The remaining notes are on the crystal's structure and ground state.", "The gap in r²SCAN is typically 20 to 30% too narrow, by our tests."], "values": {"sites": {"Li1": {"Vzz_1e21_V_per_m2": 0.103, "asymmetry": 0.0, "isotope": "7Li", "quadrupole_coupling_size_MHz": 0.099, "highest_NQR_line_MHz": 0.05}, "Li2": {"Vzz_1e21_V_per_m2": 0.171, "asymmetry": 0.0, "isotope": "7Li", "quadrupole_coupling_size_MHz": 0.166, "highest_NQR_line_MHz": 0.083}, "V": {"Vzz_1e21_V_per_m2": -3.28, "asymmetry": 0.0, "Vzz_axis": "along c", "isotope": "51V", "quadrupole_coupling_size_MHz": 4.12, "highest_NQR_line_MHz": 0.884}, "P": {"Vzz_1e21_V_per_m2": -0.32, "asymmetry": 0.0}, "N": {"Vzz_1e21_V_per_m2": 2.92, "asymmetry": 0.17, "isotope": "14N", "quadrupole_coupling_size_MHz": 1.44, "highest_NQR_line_MHz": 1.14}}}, "structure": {"cell": {"a": 4.576, "c": 7.958}, "sites": [["Li", "2a", 0, 0, 0], ["Li", "2c", 0, 0.5, 0.25], ["V", "2b", 0, 0, 0.5], ["P", "2d", 0, 0.5, 0.75], ["N", "8g", 0.1776, 0.2669, 0.6305]], "relaxed_in": "r²SCAN", "starting_structure": "a calculated one from the Alexandria database"}, "ground_state": {"method": "r²SCAN", "program": "dft", "energy_above_hull_meV_per_atom": 40, "magnetic_order": "none"}, "notes_on_the_results": {"notes": ["By Löwdin's projections, V's d orbitals hold 3.41 electrons, and dxy + dx²−y² − (dxz + dyz)/2 − dz² is −0.15, with z along the axis of Vzz. These counts move charge from anions to cations, so they compare only between sites with like neighbours, and to about 0.03 electron. A positive imbalance makes Vzz more positive, but uneven p orbitals, which aren't counted, often outweigh it."]}, "run_times": {"this_property": ["r²SCAN single point with electric field gradients (8 atoms, 432 k-points): 15 s on 4 vCPUs (Intel Xeon).", "r²SCAN single point (8 atoms, 432 k-points): 17 s on 4 vCPUs (Intel Xeon).", "Together these used 2.1 vCPU-minutes."]}}